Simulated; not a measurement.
{"material": "amorphous Si₀.₉Hf₀.₁O₂ on 3C-SiC", "family": "amorphous insulators on silicon, germanium and other cubic channels", "design": {"channel": "3C-SiC", "host": "Si", "guest": "Hf", "share": 0.1, "nitrogen": 0}, "what": "one periodic stack of amorphous Si₀.₉Hf₀.₁O₂ and 3C-SiC(001), with two interfaces", "formula": "Hf3C60O80Si97", "method": "A stack is periodic, with two abrupt interfaces on 3C-SiC(001), and has no native oxide, interlayer, hydrogen or fixed charge. Both of the channel's faces end in Si. The insulator has just enough extra anions to take the electrons of the faces' cut bonds. The insulator was melted and quenched between the faces by the learned potential PET-MAD, with every mass set to 25 u, under restraints that keep the channel whole, its back bonds free of anions, the anions apart and the film unpolarised. Then r²SCAN relaxed it for up to about eight steps at one k-point, with the channel's inner planes held, and lined up the two sides by the potentials at their atoms. The insulator's edges are medians over 6 cells of the glass alone, which PET-MAD quenched and r²SCAN relaxed. They are from PBE0 with 1/ε∞ of exact exchange, in one snapshot of PET-MAD's zero-point and 300 K vibrations. The channel's edges are HSE06's at r²SCAN's lattice, with the valence edge raised as spin–orbit coupling raises r²SCAN's. The code is our DFT code, but for the channel's lattice and spin–orbit shift and the glass's ε∞, which are VASP's.", "check_against_measurements": {"summary": "This method failed its check, against internal photoemission from one group on 12 channels and photoemission from seven groups on silicon. Between channels, a change in the insulator's conduction edge over the channel's valence edge was 0.68 eV off (root mean square), where 0.5 was allowed and predicting no change gives 0.70. A change of insulator was 0.69 eV off for electrons, against 0.64, and 0.87 for holes, against 0.92. Without silica, both were about twice as far off as predicting no change. Against internal photoemission, the conduction edges of insulators other than silica lay 0.5 eV too low on silicon, on average, and 0.5 eV too high on germanium. Barriers for holes were 0.7 eV too high on average, and Al₂O₃'s and HfO₂'s on silicon 0.9 to 2.3 eV too high. Nine of the alloy channels weren't compared, SiGe among them. The channel's gap, which the barrier for electrons subtracts, is unchecked, as are the density, the permittivity and the bonds.", "properties": {}}, "caveats": ["The potential feels no long-range field, and it sets where the ions near the interface end up, and so the interface's dipole. Melting eight pairs again in r²SCAN moved their mean barriers by up to 0.7 eV, and the standard errors leave that out.", "A stack has a gap if r²SCAN gives it over 0.3 eV at its one k-point. The others are averaged in, and the mean is unsound if they are the majority.", "By our own rule, a cell is partly crystallised if its cations' strongest Bragg peak is over half a perfect crystal's. Glassy ones have 0.15 to 0.4 of it, and some lie between.", "The hybrid's gaps of these glasses can miss those of real films by about 2 eV either way. Silica's is 9.9 eV against a measured 8.9 (Afanas'ev and Stesmans, 2000)."], "against_photoemission": "This very pair wasn't compared. In the check's SiO₂ on 3C-SiC, the insulator's conduction edge over the channel's valence edge is within 0.1 eV of one group's measured value, and the barrier for holes is 1.09 eV above what follows from that group's gap of the insulator. This design may miss by another amount.", "this_stack": {"electron_barrier_ev": 3.63, "hole_barrier_ev": 3.281, "r2scan_gap_at_one_k_point_ev": 2.677}, "mean_of_all_stacks": {"electron_barrier_ev": 3.286, "hole_barrier_ev": 3.625, "percent_with_a_gap": 100.0}, "partly_crystallised": false, "strongest_bragg_peak_of_the_cations": 0.246, "mean_atom_of_the_channel_faces": {"bonds_to_insulator_anions": 2.0, "bonds_to_insulator_cations": 0.0, "bonds_along_the_face": 0.0, "share_with_under_four_bonds": 0.0}, "largest_force_left_ev_angstrom": 0.06, "quench_ps": 13.8, "structure_from_learned_potential": {"lattice_angstrom": [[8.708, 4.354, 0.0], [-4.354, 8.708, 0.0], [0.0, 0.0, 32.24]], "sites_fractional": [["Si", 0.0302, 0.004, 0.4105], ["Si", 0.3118, 0.0998, 0.4012], ["Si", 0.1774, 0.3823, 0.4111], ["Si", 0.5291, 0.5235, 0.4034], ["Si", 0.3831, 0.793, 0.4011], ["Si", 0.6624, 0.8939, 0.4069], ["Si", 0.5953, 0.2018, 0.4037], ["Si", 0.8904, 0.2965, 0.4022], ["Si", 0.8135, 0.6052, 0.4026], ["Si", 0.0993, 0.6992, 0.4039], ["C", 0.2493, 0.2528, 0.3723], ["C", 0.348, 0.948, 0.3686], ["C", 0.4522, 0.6519, 0.3679], ["C", 0.5497, 0.3568, 0.3729], ["C", 0.6459, 0.0492, 0.3716], ["C", 0.7487, 0.7566, 0.3726], ["C", 0.8508, 0.4498, 0.3699], ["C", 0.9497, 0.1423, 0.3738], ["C", 0.0503, 0.8533, 0.3728], ["C", 0.1524, 0.5426, 0.3744], ["Si", 0.0996, 0.1989, 0.338], ["Si", 0.1977, 0.9, 0.3368], ["Si", 0.3001, 0.5955, 0.3379], ["Si", 0.3986, 0.3045, 0.3383], ["Si", 0.4988, 0.9994, 0.3365], ["Si", 0.6016, 0.7028, 0.3363], ["Si", 0.6999, 0.4009, 0.3369], ["Si", 0.7997, 0.095, 0.3386], ["Si", 0.8995, 0.8051, 0.3387], ["Si", 0.003, 0.4984, 0.3376], ["C", 0.15, 0.05, 0.3039], ["C", 0.45, 0.15, 0.3039], ["C", 0.35, 0.45, 0.3039], ["C", 0.65, 0.55, 0.3039], ["C", 0.55, 0.85, 0.3039], ["C", 0.85, 0.95, 0.3039], ["C", 0.75, 0.25, 0.3039], ["C", 0.05, 0.35, 0.3039], ["C", 0.95, 0.65, 0.3039], ["C", 0.25, 0.75, 0.3039], ["Si", 0.0, 0.0, 0.2701], ["Si", 0.3, 0.1, 0.2701], ["Si", 0.2, 0.4, 0.2701], ["Si", 0.5, 0.5, 0.2701], ["Si", 0.4, 0.8, 0.2701], ["Si", 0.7, 0.9, 0.2701], ["Si", 0.6, 0.2, 0.2701], ["Si", 0.9, 0.3, 0.2701], ["Si", 0.8, 0.6, 0.2701], ["Si", 0.1, 0.7, 0.2701], ["C", 0.25, 0.25, 0.2363], ["C", 0.35, 0.95, 0.2363], ["C", 0.45, 0.65, 0.2363], ["C", 0.55, 0.35, 0.2363], ["C", 0.65, 0.05, 0.2363], ["C", 0.75, 0.75, 0.2363], ["C", 0.85, 0.45, 0.2363], ["C", 0.95, 0.15, 0.2363], ["C", 0.05, 0.85, 0.2363], ["C", 0.15, 0.55, 0.2363], ["Si", 0.1, 0.2, 0.2026], ["Si", 0.2, 0.9, 0.2026], ["Si", 0.3, 0.6, 0.2026], ["Si", 0.4, 0.3, 0.2026], ["Si", 0.5, 1.0, 0.2026], ["Si", 0.6, 0.7, 0.2026], ["Si", 0.7, 0.4, 0.2026], ["Si", 0.8, 0.1, 0.2026], ["Si", 0.9, 0.8, 0.2026], ["Si", 1.0, 0.5, 0.2026], ["C", 0.15, 0.05, 0.1688], ["C", 0.45, 0.15, 0.1688], ["C", 0.35, 0.45, 0.1688], ["C", 0.65, 0.55, 0.1688], ["C", 0.55, 0.85, 0.1688], ["C", 0.85, 0.95, 0.1688], ["C", 0.75, 0.25, 0.1688], ["C", 0.05, 0.35, 0.1688], ["C", 0.95, 0.65, 0.1688], ["C", 0.25, 0.75, 0.1688], ["Si", 0.0, 0.0, 0.1351], ["Si", 0.3, 0.1, 0.1351], ["Si", 0.2, 0.4, 0.1351], ["Si", 0.5, 0.5, 0.1351], ["Si", 0.4, 0.8, 0.1351], ["Si", 0.7, 0.9, 0.1351], ["Si", 0.6, 0.2, 0.1351], ["Si", 0.9, 0.3, 0.1351], ["Si", 0.8, 0.6, 0.1351], ["Si", 0.1, 0.7, 0.1351], ["C", 0.25, 0.25, 0.1013], ["C", 0.35, 0.95, 0.1013], ["C", 0.45, 0.65, 0.1013], ["C", 0.55, 0.35, 0.1013], ["C", 0.65, 0.05, 0.1013], ["C", 0.75, 0.75, 0.1013], ["C", 0.85, 0.45, 0.1013], ["C", 0.95, 0.15, 0.1013], ["C", 0.05, 0.85, 0.1013], ["C", 0.15, 0.55, 0.1013], ["Si", 0.0991, 0.1972, 0.0679], ["Si", 0.1946, 0.897, 0.0653], ["Si", 0.297, 0.6007, 0.0673], ["Si", 0.4017, 0.2994, 0.068], ["Si", 0.5027, 0.0012, 0.0667], ["Si", 0.5994, 0.7008, 0.069], ["Si", 0.698, 0.4031, 0.069], ["Si", 0.7951, 0.1016, 0.0667], ["Si", 0.9027, 0.8005, 0.066], ["Si", 0.0027, 0.4998, 0.0687], ["C", 0.1426, 0.048, 0.0312], ["C", 0.4544, 0.1518, 0.0316], ["C", 0.3511, 0.4494, 0.0356], ["C", 0.6493, 0.5533, 0.0356], ["C", 0.5488, 0.8465, 0.0342], ["C", 0.8423, 0.9529, 0.0307], ["C", 0.745, 0.2577, 0.0343], ["C", 0.0521, 0.3495, 0.0363], ["C", 0.9566, 0.6453, 0.0334], ["C", 0.2422, 0.7458, 0.0299], ["Si", 0.9808, 0.0295, 0.9959], ["Si", 0.2997, 0.0958, 0.0008], ["Si", 0.2067, 0.3827, 0.0033], ["Si", 0.4946, 0.5157, 0.003], ["Si", 0.397, 0.802, 0.0006], ["Si", 0.6997, 0.8666, 0.9993], ["Si", 0.5949, 0.2358, 0.9981], ["Si", 0.898, 0.3145, 0.0041], ["Si", 0.8046, 0.5896, 0.0039], ["Si", 0.1014, 0.6628, 0.9928], ["O", 0.8037, 0.1175, 0.5062], ["Si", 0.4205, 0.3799, 0.6976], ["O", 0.968, 0.4861, 0.7566], ["O", 0.62, 0.328, 0.6317], ["O", 0.0102, 0.9097, 0.6563], ["O", 0.4236, 0.5504, 0.4406], ["Si", 0.6289, 0.9604, 0.7025], ["O", 0.5722, 0.8679, 0.7401], ["O", 0.6851, 0.7401, 0.8061], ["O", 0.5338, 0.0604, 0.8858], ["Si", 0.0896, 0.0674, 0.7558], ["O", 0.8882, 0.3253, 0.6146], ["O", 0.6034, 0.7077, 0.5271], ["Si", 0.1949, 0.7111, 0.5676], ["O", 0.2453, 0.0248, 0.6414], ["O", 0.7688, 0.0087, 0.8915], ["O", 0.1269, 0.2614, 0.6529], ["O", 0.9696, 0.9662, 0.4561], ["O", 0.3371, 0.7536, 0.5446], ["Si", 0.0453, 0.2595, 0.6082], ["O", 0.2325, 0.7454, 0.8397], ["O", 0.8077, 0.2828, 0.6907], ["Si", 0.0271, 0.6424, 0.752], ["Si", 0.9302, 0.8761, 0.6984], ["Si", 0.7321, 0.7721, 0.5541], ["O", 0.2286, 0.5977, 0.6045], ["O", 0.7736, 0.6967, 0.8842], ["Si", 0.0277, 0.3707, 0.7894], ["O", 0.8525, 0.4342, 0.5071], ["O", 0.6628, 0.0048, 0.809], ["O", 0.0359, 0.098, 0.5956], ["O", 0.177, 0.4284, 0.8032], ["O", 0.6149, 0.3158, 0.5523], ["Si", 0.8341, 0.9705, 0.4858], ["O", 0.4893, 0.5952, 0.5918], ["O", 0.6353, 0.1137, 0.722], ["O", 0.5423, 0.9559, 0.6595], ["O", 0.4495, 0.6571, 0.9773], ["Hf", 0.9196, 0.815, 0.9105], ["O", 0.9615, 0.72, 0.7128], ["O", 0.5053, 0.6743, 0.8638], ["O", 0.2575, 0.3713, 0.4561], ["O", 0.0232, 0.342, 0.4293], ["O", 0.1644, 0.5148, 0.9762], ["Si", 0.6166, 0.0051, 0.6164], ["Si", 0.1055, 0.9678, 0.6195], ["O", 0.7675, 0.7271, 0.9772], ["Si", 0.593, 0.8663, 0.7894], ["O", 0.1924, 0.6286, 0.746], ["Si", 0.2382, 0.1531, 0.6734], ["Si", 0.5256, 0.2762, 0.5923], ["O", 0.2416, 0.7524, 0.4271], ["O", 0.3792, 0.3546, 0.5967], ["O", 0.5299, 0.3327, 0.4722], ["O", 0.0465, 0.7104, 0.948], ["Si", 0.2768, 0.5105, 0.771], ["O", 0.7386, 0.305, 0.7729], ["Si", 0.7592, 0.3547, 0.8205], ["Hf", 0.9501, 0.5063, 0.5546], ["O", 0.6765, 0.556, 0.4276], ["Si", 0.103, 0.8345, 0.8214], ["O", 0.4402, 0.8551, 0.8078], ["Si", 0.3903, 0.7124, 0.8287], ["Si", 0.7664, 0.2586, 0.6426], ["O", 0.3899, 0.5027, 0.665], ["Si", 0.6388, 0.0383, 0.9248], ["O", 0.179, 0.0581, 0.4284], ["O", 0.0868, 0.639, 0.5367], ["O", 0.6672, 0.8808, 0.5873], ["O", 0.5404, 0.3803, 0.9768], ["O", 0.3986, 0.5111, 0.5193], ["O", 0.4546, 0.1395, 0.4256], ["O", 0.6498, 0.1657, 0.9557], ["O", 0.9625, 0.9855, 0.735], ["O", 0.0059, 0.7331, 0.7938], ["O", 0.5745, 0.381, 0.715], ["Si", 0.6903, 0.2697, 0.7266], ["O", 0.8296, 0.8528, 0.5208], ["O", 0.7001, 0.2346, 0.8497], ["O", 0.1302, 0.8484, 0.5867], ["O", 0.2, 0.0961, 0.7193], ["O", 0.8497, 0.4516, 0.9778], ["O", 0.7457, 0.2499, 0.429], ["O", 0.2533, 0.2418, 0.9774], ["O", 0.7213, 0.9443, 0.4502], ["Si", 0.3675, 0.5114, 0.6155], ["O", 0.923, 0.3684, 0.8282], ["O", 0.5109, 0.1094, 0.593], ["O", 0.089, 0.362, 0.5721], ["O", 0.3983, 0.5832, 0.7965], ["O", 0.6288, 0.9116, 0.9555], ["O", 0.7705, 0.8891, 0.6892], ["O", 0.9541, 0.6524, 0.428], ["O", 0.0193, 0.876, 0.8623], ["O", 0.3499, 0.95, 0.9769], ["O", 0.8178, 0.6488, 0.5751], ["Hf", 0.7113, 0.2958, 0.5003], ["O", 0.5179, 0.8362, 0.4269], ["O", 0.0386, 0.2159, 0.7719], ["Si", 0.6667, 0.6501, 0.849], ["Si", 0.4622, 0.6435, 0.5441], ["O", 0.6835, 0.4925, 0.8343], ["O", 0.3253, 0.398, 0.738], ["O", 0.7507, 0.0976, 0.6301], ["O", 0.3831, 0.2317, 0.6776], ["Si", 0.4, 0.4335, 0.4754], ["Si", 0.6669, 0.0756, 0.8535], ["O", 0.1448, 0.9696, 0.7935], ["O", 0.9448, 0.1836, 0.9776], ["O", 0.9687, 0.9533, 0.9529]]}, "structure_after_r2scan": {"lattice_angstrom": [[8.708, 4.354, 0.0], [-4.354, 8.708, 0.0], [0.0, 0.0, 32.24]], "sites_fractional": [["Si", 0.0313, 0.0032, 0.4096], ["Si", 0.3122, 0.0997, 0.401], ["Si", 0.181, 0.3818, 0.4111], ["Si", 0.5305, 0.5236, 0.4035], ["Si", 0.3847, 0.7937, 0.401], ["Si", 0.6651, 0.894, 0.4073], ["Si", 0.5963, 0.203, 0.4044], ["Si", 0.8939, 0.2966, 0.402], ["Si", 0.8147, 0.6054, 0.4024], ["Si", 0.1007, 0.6989, 0.4037], ["C", 0.2508, 0.2528, 0.3721], ["C", 0.3488, 0.9481, 0.3686], ["C", 0.4528, 0.6516, 0.3682], ["C", 0.5511, 0.3573, 0.3731], ["C", 0.6478, 0.0497, 0.3723], ["C", 0.7497, 0.7568, 0.3727], ["C", 0.852, 0.4497, 0.3699], ["C", 0.9509, 0.1422, 0.3735], ["C", 0.0515, 0.8527, 0.3724], ["C", 0.1539, 0.542, 0.3745], ["Si", 0.1006, 0.1992, 0.3381], ["Si", 0.1986, 0.9002, 0.3368], ["Si", 0.3009, 0.5956, 0.338], ["Si", 0.3997, 0.3044, 0.3384], ["Si", 0.4999, 0.9996, 0.3369], ["Si", 0.602, 0.703, 0.3366], ["Si", 0.7007, 0.4012, 0.3371], ["Si", 0.8002, 0.0954, 0.3387], ["Si", 0.9001, 0.8049, 0.3386], ["Si", 0.0039, 0.4983, 0.3378], ["C", 0.15, 0.05, 0.3039], ["C", 0.45, 0.15, 0.3039], ["C", 0.35, 0.45, 0.3039], ["C", 0.65, 0.55, 0.3039], ["C", 0.55, 0.85, 0.3039], ["C", 0.85, 0.95, 0.3039], ["C", 0.75, 0.25, 0.3039], ["C", 0.05, 0.35, 0.3039], ["C", 0.95, 0.65, 0.3039], ["C", 0.25, 0.75, 0.3039], ["Si", 0.0, 0.0, 0.2701], ["Si", 0.3, 0.1, 0.2701], ["Si", 0.2, 0.4, 0.2701], ["Si", 0.5, 0.5, 0.2701], ["Si", 0.4, 0.8, 0.2701], ["Si", 0.7, 0.9, 0.2701], ["Si", 0.6, 0.2, 0.2701], ["Si", 0.9, 0.3, 0.2701], ["Si", 0.8, 0.6, 0.2701], ["Si", 0.1, 0.7, 0.2701], ["C", 0.25, 0.25, 0.2363], ["C", 0.35, 0.95, 0.2363], ["C", 0.45, 0.65, 0.2363], ["C", 0.55, 0.35, 0.2363], ["C", 0.65, 0.05, 0.2363], ["C", 0.75, 0.75, 0.2363], ["C", 0.85, 0.45, 0.2363], ["C", 0.95, 0.15, 0.2363], ["C", 0.05, 0.85, 0.2363], ["C", 0.15, 0.55, 0.2363], ["Si", 0.1, 0.2, 0.2026], ["Si", 0.2, 0.9, 0.2026], ["Si", 0.3, 0.6, 0.2026], ["Si", 0.4, 0.3, 0.2026], ["Si", 0.5, 1.0, 0.2026], ["Si", 0.6, 0.7, 0.2026], ["Si", 0.7, 0.4, 0.2026], ["Si", 0.8, 0.1, 0.2026], ["Si", 0.9, 0.8, 0.2026], ["Si", 1.0, 0.5, 0.2026], ["C", 0.15, 0.05, 0.1688], ["C", 0.45, 0.15, 0.1688], ["C", 0.35, 0.45, 0.1688], ["C", 0.65, 0.55, 0.1688], ["C", 0.55, 0.85, 0.1688], ["C", 0.85, 0.95, 0.1688], ["C", 0.75, 0.25, 0.1688], ["C", 0.05, 0.35, 0.1688], ["C", 0.95, 0.65, 0.1688], ["C", 0.25, 0.75, 0.1688], ["Si", 0.0, 0.0, 0.1351], ["Si", 0.3, 0.1, 0.1351], ["Si", 0.2, 0.4, 0.1351], ["Si", 0.5, 0.5, 0.1351], ["Si", 0.4, 0.8, 0.1351], ["Si", 0.7, 0.9, 0.1351], ["Si", 0.6, 0.2, 0.1351], ["Si", 0.9, 0.3, 0.1351], ["Si", 0.8, 0.6, 0.1351], ["Si", 0.1, 0.7, 0.1351], ["C", 0.25, 0.25, 0.1013], ["C", 0.35, 0.95, 0.1013], ["C", 0.45, 0.65, 0.1013], ["C", 0.55, 0.35, 0.1013], ["C", 0.65, 0.05, 0.1013], ["C", 0.75, 0.75, 0.1013], ["C", 0.85, 0.45, 0.1013], ["C", 0.95, 0.15, 0.1013], ["C", 0.05, 0.85, 0.1013], ["C", 0.15, 0.55, 0.1013], ["Si", 0.099, 0.1974, 0.0679], ["Si", 0.1951, 0.8972, 0.0654], ["Si", 0.2971, 0.6002, 0.0672], ["Si", 0.402, 0.2994, 0.068], ["Si", 0.5027, 0.001, 0.0668], ["Si", 0.5996, 0.7006, 0.0689], ["Si", 0.6979, 0.4028, 0.0688], ["Si", 0.7954, 0.1015, 0.0666], ["Si", 0.9026, 0.8001, 0.066], ["Si", 0.0029, 0.4995, 0.0686], ["C", 0.1431, 0.0482, 0.0317], ["C", 0.4544, 0.1514, 0.0318], ["C", 0.3512, 0.449, 0.0358], ["C", 0.6495, 0.5533, 0.0355], ["C", 0.5489, 0.8465, 0.0343], ["C", 0.8427, 0.9526, 0.0306], ["C", 0.7448, 0.2571, 0.0344], ["C", 0.0518, 0.3492, 0.0362], ["C", 0.9568, 0.6451, 0.0336], ["C", 0.2423, 0.7458, 0.0302], ["Si", 0.9831, 0.0292, 0.9966], ["Si", 0.2996, 0.0956, 0.0012], ["Si", 0.2068, 0.3824, 0.0035], ["Si", 0.4948, 0.5148, 0.0032], ["Si", 0.3971, 0.8014, 0.0009], ["Si", 0.6993, 0.867, 0.9996], ["Si", 0.5946, 0.2348, 0.9986], ["Si", 0.8977, 0.3136, 0.0042], ["Si", 0.8052, 0.5896, 0.0039], ["Si", 0.103, 0.6622, 0.9938], ["O", 0.8119, 0.1145, 0.5058], ["Si", 0.437, 0.374, 0.6992], ["O", 0.9849, 0.4809, 0.7576], ["O", 0.6383, 0.3203, 0.6323], ["O", 0.0212, 0.9027, 0.6563], ["O", 0.4292, 0.5492, 0.4419], ["Si", 0.644, 0.954, 0.7047], ["O", 0.5835, 0.8622, 0.7419], ["O", 0.6926, 0.7318, 0.8079], ["O", 0.5407, 0.0573, 0.8849], ["Si", 0.1044, 0.0629, 0.7579], ["O", 0.9064, 0.3173, 0.6167], ["O", 0.6216, 0.6976, 0.5285], ["Si", 0.2141, 0.7042, 0.569], ["O", 0.2598, 0.0163, 0.6451], ["O", 0.7751, 0.0057, 0.8933], ["O", 0.1433, 0.2549, 0.6552], ["O", 0.9712, 0.9614, 0.4548], ["O", 0.3569, 0.7463, 0.5463], ["Si", 0.0638, 0.2538, 0.6102], ["O", 0.2423, 0.7404, 0.842], ["O", 0.824, 0.2747, 0.6923], ["Si", 0.0437, 0.6374, 0.7534], ["Si", 0.9464, 0.8703, 0.6994], ["Si", 0.7491, 0.7659, 0.5552], ["O", 0.2484, 0.5913, 0.6059], ["O", 0.7817, 0.6928, 0.8859], ["Si", 0.0412, 0.3659, 0.791], ["O", 0.8666, 0.4272, 0.5092], ["O", 0.6745, 0.9976, 0.8103], ["O", 0.0571, 0.0928, 0.597], ["O", 0.1915, 0.4209, 0.8047], ["O", 0.6276, 0.3068, 0.5525], ["Si", 0.8397, 0.9662, 0.4856], ["O", 0.5088, 0.5837, 0.5927], ["O", 0.6519, 0.1074, 0.7242], ["O", 0.5598, 0.9492, 0.6613], ["O", 0.4493, 0.6564, 0.9778], ["Hf", 0.9251, 0.8146, 0.9122], ["O", 0.9816, 0.7152, 0.7138], ["O", 0.5146, 0.6707, 0.8665], ["O", 0.2632, 0.3703, 0.456], ["O", 0.0268, 0.3412, 0.4291], ["O", 0.1655, 0.5148, 0.9767], ["Si", 0.6342, 0.997, 0.6181], ["Si", 0.1228, 0.9613, 0.6212], ["O", 0.7692, 0.728, 0.9774], ["Si", 0.6028, 0.8593, 0.7911], ["O", 0.2091, 0.6237, 0.7486], ["Si", 0.2544, 0.1471, 0.6762], ["Si", 0.5426, 0.2676, 0.5933], ["O", 0.2433, 0.7516, 0.4267], ["O", 0.3957, 0.345, 0.5985], ["O", 0.5376, 0.3282, 0.4723], ["O", 0.0493, 0.7089, 0.9485], ["Si", 0.2924, 0.5043, 0.7732], ["O", 0.7542, 0.3033, 0.7744], ["Si", 0.7727, 0.3516, 0.8223], ["Hf", 0.9673, 0.4997, 0.5559], ["O", 0.6788, 0.5559, 0.4276], ["Si", 0.113, 0.8294, 0.8235], ["O", 0.4499, 0.8491, 0.8095], ["Si", 0.4001, 0.7077, 0.8312], ["Si", 0.7836, 0.2506, 0.6441], ["O", 0.4069, 0.4952, 0.6662], ["Si", 0.6404, 0.0362, 0.9252], ["O", 0.179, 0.0582, 0.4278], ["O", 0.1053, 0.6321, 0.5383], ["O", 0.6828, 0.8716, 0.5892], ["O", 0.5403, 0.3791, 0.9773], ["O", 0.4125, 0.5039, 0.5202], ["O", 0.4543, 0.1405, 0.4254], ["O", 0.6475, 0.1636, 0.9559], ["O", 0.9812, 0.9818, 0.735], ["O", 0.0187, 0.7277, 0.7951], ["O", 0.5913, 0.3747, 0.7161], ["Si", 0.7068, 0.2639, 0.7283], ["O", 0.8414, 0.8505, 0.5215], ["O", 0.7153, 0.2285, 0.8504], ["O", 0.1516, 0.8421, 0.5886], ["O", 0.2184, 0.0948, 0.7227], ["O", 0.8499, 0.4513, 0.9781], ["O", 0.7499, 0.25, 0.4292], ["O", 0.2532, 0.2413, 0.978], ["O", 0.7218, 0.9386, 0.4518], ["Si", 0.3859, 0.5027, 0.6166], ["O", 0.9362, 0.3685, 0.8298], ["O", 0.5284, 0.101, 0.5947], ["O", 0.1072, 0.3578, 0.5744], ["O", 0.4113, 0.5774, 0.7995], ["O", 0.6273, 0.909, 0.9554], ["O", 0.7856, 0.8814, 0.6923], ["O", 0.9556, 0.6523, 0.4276], ["O", 0.0263, 0.8719, 0.8636], ["O", 0.3494, 0.9496, 0.9776], ["O", 0.8386, 0.6453, 0.5762], ["Hf", 0.722, 0.293, 0.4999], ["O", 0.5194, 0.837, 0.4266], ["O", 0.0494, 0.2099, 0.7742], ["Si", 0.675, 0.6441, 0.8513], ["Si", 0.4799, 0.6339, 0.5452], ["O", 0.6929, 0.486, 0.837], ["O", 0.343, 0.3943, 0.7398], ["O", 0.7683, 0.0894, 0.6318], ["O", 0.3998, 0.2251, 0.6797], ["Si", 0.4071, 0.4293, 0.4756], ["Si", 0.6772, 0.0711, 0.8543], ["O", 0.1565, 0.9641, 0.7957], ["O", 0.9427, 0.1816, 0.978], ["O", 0.9803, 0.9528, 0.9534]]}, "definitions": "The barrier for holes is the channel's valence edge less the insulator's, and that for electrons is the insulator's conduction edge less the channel's. By our own rule, the glass's valence edge passes over one filled level for every 20 anions, which in oxides usually puts it 0.2 to 0.7 eV under the highest, and with nitrogen can put it further. Its conduction edge passes over up to as many empty levels that are spread over fewer than ten atoms.", "run_times": ["r²SCAN and HSE06 on the channel's crystal in our DFT code (8 atoms): 9 s on 16 vCPUs (AMD EPYC).", "melt, quench and vibrations of the glass with PET-MAD, 6 runs (114 atoms): 2,569 to 2,647 s each on 4 vCPUs (AMD EPYC).", "r²SCAN relaxation of the glass in our DFT code, 6 runs (114 atoms): 123 to 323 s each on 16 vCPUs (AMD EPYC, Intel Xeon).", "levels of the glass in our DFT code, once with HSE06 and twice with dielectric-dependent PBE0, 6 runs (114 atoms): 223 to 369 s each on 16 vCPUs (AMD EPYC, Intel Xeon).", "melt and quench of the insulator on the channel with PET-MAD, 10 runs (240 atoms): 1,076 to 1,495 s each on 16 vCPUs (AMD EPYC).", "r²SCAN relaxation of the stack in our DFT code, 10 runs (240 atoms): 80 to 265 s each on 16 vCPUs (AMD EPYC, Intel Xeon)."]}